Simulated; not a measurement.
{"formula": "CaZrIrO6", "space_group": "P-31c", "property": "band gap", "method": {"name": "HSE06, without phonons or spin–orbit coupling", "program": "dft", "known_error": "In our one test on a magnet of a 4d or 5d metal HSE06's gap was about 2 eV wider than the measured one, and in 44 magnetic insulators of 3d metals it missed by 0.7 eV on average."}, "notes": ["Whether the gap is direct is judged in the zone of the magnetic cell, which is twice as large as the crystal's primitive cell and folds its bands.", "Spin–orbit coupling, which is left out, may change this gap.", "The remaining notes are on the crystal's structure and ground state.", "The magnetic orders were compared without spin–orbit coupling, which is strong on Ir, and can change which is lowest.", "r²SCAN can choose the wrong magnetic order, or give one to a crystal that really has none."], "caution": "The crystal's structure or ground state is in some doubt; see the notes after the results.", "structure": {"cell": {"a": 5.322, "c": 9.85}, "sites": [["Ca", "2b", 0, 0, 0], ["Zr", "2c", "1/3", "2/3", 0.25], ["Ir", "2d", "2/3", "1/3", 0.25], ["O", "12i", 0.0233, 0.3744, 0.6409]], "relaxed_in": "r²SCAN", "starting_structure": "a calculated one from the Alexandria database"}, "values": {"band_gap_eV": 2.03, "gap_type": "indirect", "least_direct_gap_eV": 2.08, "band_gap_with_spin_orbit_eV": null}, "ground_state": {"method": "r²SCAN", "program": "dft", "energy_above_hull_meV_per_atom": 75, "band_gap_eV": 0.85, "band_gap_with_spin_orbit_eV": 0.73, "magnetic_order": "antiferromagnetic", "kind_of_order_is_decided_in_this_method": false}, "notes_on_the_results": {"notes": ["HSE06 with spin–orbit coupling isn't set up here for magnets. The change that the coupling makes in r²SCAN would leave a gap of 1.91 eV, but what it does to this partly filled shell there needn't hold in HSE06.", "The remaining notes are on the crystal's structure and ground state.", "The magnetic order is undecided, since the states that were compared may fill their orbitals differently.", "The ground state's band edges weren't searched for again with spin–orbit coupling, so its gap with that may be too wide."]}, "run_times": {"this_property": ["HSE06 single point with band energies (36 atoms, 16 k-points, bands at 8 k-points, spin-polarised): 1.9 min on 16 vCPUs (AMD EPYC)."]}}